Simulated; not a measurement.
{"formula": "SrYAu", "space_group": "P4/nmm", "property": "optical response and colour of a metal", "method": {"name": "r²SCAN", "program": "dft", "known_error": "In our tests on 21 metals, its reflectance near 633 nm missed the measured one by 4 percentage points in the median, but by 19 to 28 in copper, TiN and AuAl₂, and in an earlier test by 38 in VN."}, "notes": ["The spectrum is that of independent particles, without local fields or spin–orbit coupling. The free electrons' damping isn't calculated, but taken as 0.1 eV. The transitions between bands are smeared by 0.1 eV, and their lifetimes, which would smooth peaks and dips, are left out.", "A reflectance is a flat surface's at normal incidence, and the colour is that of its mirror reflection in daylight. They and ε are means over polarisations. The film is free-standing and has that mean ε, and the sunlight is AM1.5G. The sphere is far smaller than the wavelength, and a value for a range is a mean over photon energy. The dip is the lowest clear local minimum from 390 to 750 nm, and its place is only rough.", "r²SCAN puts the filled d bands of Au too high, so any transitions from them begin too low, in a true metal by some tenths of an eV. These are the figures of the magnetic order that is given, and can change much with that order. The plasma energy and colour can be far off if the moments are false.", "The lowest plasmon is taken as the first energy at which ε₁ rises through zero with an ε₂ under 2, or under 5 if that zero is sharp. The strongest peak of energy loss can lie far higher."], "caution": "The crystal's structure or ground state is in some doubt; see the notes after the results.", "structure": {"origin_choice": 2, "cell": {"a": 5.031, "c": 7.641}, "sites": [["Sr", "2c", 0.25, 0.25, 0.3789], ["Y", "2a", 0.75, 0.25, 0], ["Au", "2c", 0.25, 0.25, 0.8019]], "relaxed_in": "r²SCAN", "starting_structure": "a calculated one from the Alexandria database"}, "values": {"unscreened_plasma_energy_of_free_electrons_eV": 2.77, "least_unscreened_plasma_energy_over_polarisations_eV": 1.9, "polarisation_of_plasmon_and_onset": "across c", "lowest_plasmon_eV": 6.12, "interband_onset_eV": null, "reflectance_percent": {"450 nm": 39, "550 nm": 51, "633 nm": 55, "650 nm": 54}, "permittivity_at_633_nm": {"ε1": -4.2, "ε2": 15}, "dip_in_reflectance": {"wavelength_nm": 480, "reflectance_percent": 34}, "interband_ε2": {"0.5 eV": 34, "0.75 eV": 20, "1 eV": 15, "1.25 eV": 15, "1.5 eV": 17, "2 eV": 14, "3 eV": 6.5, "5 eV": 5.4}, "plasmonic_quality_−ε1/ε2_at_633_nm": 0.28, "colour_CIELAB": {"L*": 76, "a*": 5, "b*": 13, "C*": 14}, "sunlight_absorbed_by_an_opaque_piece_percent": 50, "daylight_through_a_10_nm_film_percent": 43, "width_of_hyperbolic_range_eV": 0.0, "absorption_of_a_small_sphere_in_water_um2_per_um3": {"400 to 700 nm": 29, "700 to 1350 nm": 7.4}, "mean_interband_ε2_from_800_to_2500_nm": 18}, "ground_state": {"method": "r²SCAN", "program": "dft", "energy_above_hull_meV_per_atom": 69, "magnetic_order": "ferromagnetic", "kind_of_order_is_decided_in_this_method": false}, "notes_on_the_results": {"notes": ["The free electrons' plasma energy is 2.77 eV (3.1 across c and 1.9 along c). The plasmon is given for light polarised across c, where the crystal conducts best. That polarisation's ε₁ first rises through zero at 1.08 eV, but with an ε₂ of 18 that is too damped to count as a plasmon. The lowest zero that is sharp, or has little loss, is the plasmon at 6.12 eV. By axis, the lowest plasmons are: 6.12 eV (a zero at 1.08 eV is too damped) across c and 4.11 eV (a zero at 0.27 eV is too damped) along c.", "Up to 8 eV, the mean ε₂ of the transitions between bands has local peaks of 19 at 1.7 eV, 8.7 at 2.8 eV, 5.9 at 5.3 eV and 4.5 at 6.8 eV. For light polarised across c, the ε₂ of the transitions between bands is already over 1 at 0.3 eV, the lowest energy that is looked at, so no onset is given. A clear window, in which it stays under 1 just above the plasmon, is looked for only where the plasmon lies under 5 eV.", "At 633 nm, depending on the polarisation, it reflects 53% across c and 59% along c, a contrast of 7 points by the unrounded values.", "Between 0.5 and 5 eV, a small sphere of it in water absorbs with its most prominent peak at 3.68 eV, where its cross-section for each volume is 60 μm² per μm³ and ε is −0.46 + 4.2i. The sphere's plasmon needs ε₁ near −3.5 and a small ε₂.", "From 5.12 eV to 5.50 eV, ε₁ is negative for one polarisation and positive for another, and that is the widest of several such stretches. But to count as hyperbolic it has to be larger in size than ε₂ in both, and no such range is 0.05 eV wide. Within that stretch it comes nearest at 5.41 eV, where ε is −1.0 + 5.1i across c and 1.5 + 7.3i along c.", "The remaining notes are on the crystal's structure and ground state.", "The magnetic order is undecided, since the lowest states are too close to rank with confidence. DFT often gives a metal weak moments that the real one lacks, so this one's may not be real."]}, "run_times": {"this_property": ["r²SCAN single point with independent-particle optics (6 atoms, 490 k-points, 245-point k-mesh for the optics, 115 bands, k·p interpolation between the k-points, spin-polarised): 2.1 min on 4 vCPUs (AMD EPYC)."]}}